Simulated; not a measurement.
{"formula": "Sc2MgHf2", "space_group": "R-3m", "property": "magnetic ground state among collinear orders", "method": {"name": "r²SCAN", "program": "dft", "known_error": "On metals with no moment on V to Ni or in an f shell in our tests, it told rightly whether a magnet has a net moment or is an antiferromagnet in 4 of 7, gave moments to 7 of 18 that have no magnetic order, and made weak magnets' moments several times too large. Its competing phases and elements may have used any of our builds. Put on one zero, their energies agreed within 0.13 meV per atom in nine of ten, but about one magnetic run in fifty ended in another state."}, "notes": ["The moments are spins alone, and a site's is that within a sphere whose radius is about 0.4 of its atom's shortest bond.", "The values with spin–orbit coupling rest on a further run, with no atom moved and the spins started along c. All the others leave it out."], "caution": "Some of these results are doubtful; see the notes after them.", "values": {"magnetic_order": "antiferromagnetic", "kind_of_order_is_decided_in_this_method": true, "net_moment_μB_per_formula_unit": 0.0, "site_moments_μB": {"Sc": [0.32, -0.32], "Hf": [0.07, -0.07]}, "with_spin_orbit": {"sizes_of_spin_moments_μB": {"Sc": 0.32}}, "without_it_on_the_same_k_points": {"sizes_of_spin_moments_μB": {"Sc": 0.33}}, "list_of_orders": [{"order": "the ground state's order (spins opposed in none of the Sc–Sc pairs at 5.73 Å and all at 7.68 Å)", "energy_meV_per_magnetic_atom": -8.4}, {"order": "spins opposed in all of the Sc–Sc pairs at 5.73 Å and all at 7.68 Å", "energy_meV_per_magnetic_atom": -5.6}, {"order": "parallel spins", "energy_meV_per_magnetic_atom": 0}, {"order": "spins opposed in all of the Sc–Sc pairs at 5.73 Å and none at 7.68 Å", "energy_meV_per_magnetic_atom": 3.9}]}, "structure": {"cell": {"a": 3.212, "c": 39.313}, "sites": [["Sc", "6c", 0, 0, 0.4023], ["Mg", "3a", 0, 0, 0], ["Hf", "6c", 0, 0, 0.1985]], "relaxed_in": "r²SCAN", "starting_structure": "a calculated one from the Alexandria database"}, "ground_state": {"method": "r²SCAN", "program": "dft", "energy_above_hull_meV_per_atom": 59}, "notes_on_the_results": {"notes": ["By their coarse meshes of k-points, the list's energies can be several meV off.", "Spins are parallel out to 7.31 Å, and opposed in all of the Sc–Sc pairs at 7.68 Å and in all at 8.33 Å. The spins form (001) layers 5.4 to 7.7 Å apart, two up and two down. DFT often gives a metal weak moments that the real one lacks, so this one's may not be real.", "This is the lowest state found from nine collinear starts. The list's distances and energies, per Sc, are from rougher runs with fewer k-points, on the structure relaxed from parallel spins. With the full k-points, and relaxed only where that promised a gain, this state lies 6.8 meV per Sc below parallel spins. Relaxing this order promised next to no gain, so its structure is the one to which the parallel start relaxed. The list leaves out the state without moments, which lies at +13.7."]}}